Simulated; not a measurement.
{"fragment": "CH2CC", "formula": "C3H2", "face": "NiSi(111)", "about": "Part of a network of reactions for the thermal atomic layer deposition of NiSi on itself. The slab was cut from the crystal at rev-vdW-DF2's lattice (a = 5.156, b = 3.364, c = 5.600 Å), and is 8.2 Å thick, with its lowest 57% of atoms held and Ni and Si outermost. In rev-vdW-DF2 it had the lowest surface energy, by only 1 to 3%, of 39 endings of 9 low-index faces that aren't polar, each in its smallest cell, at chemical potentials midway between those of the film's equilibria with its two neighbouring solids. In rev-vdW-DF2's tests of this slab with Cl, CO and an adatom, a finer k-mesh than the energies' moved an energy of adsorption by up to 0.01 eV (0.8%), a wider cell (where the site was the same) by 0.009 eV (0.7%), and more held layers by 0.03 eV (2.3%), where the percentages are of those energies' mean size.", "method": "Plane-wave PAW DFT. rev-vdW-DF2 made the structures and vibrations, from starts that learned potentials proposed, and r²SCAN+rVV10, optB88-vdW and RPBE are single points on those structures. optB88-vdW is close kin to rev-vdW-DF2, so their agreement shows little, and RPBE has no dispersion, so it binds large fragments too weakly. A star marks what is adsorbed. Each fragment is alone in its cell on a clean face, where a film that grows is crowded and rough. Energies are electronic, with no zero-point energy unless they say so. The slab is Ni42Si48, with its lowest 51 atoms held, in a cell of 1.16 nm² by 22.5 Å, with a dipole correction. Its k-mesh is 2×2 shifted for structures and 3×3 shifted for energies, which are extrapolated from a Gaussian smearing of 0.2 eV. Each energy had a search for lower electronic states. rev-vdW-DF2's also tested for a magnet, and the other methods have spin only where it found one. Free molecules and solids were relaxed in rev-vdW-DF2 too, in cells and meshes of their own, and each method has one cutoff for them and the slab. Atoms count as bonded within 1.22 times the sum of their covalent radii plus 0.1 Å, and hollows of different stacking aren't told apart. Wavenumbers are with the slab held still, so by the reduced mass the stretch of a bond to one of its atoms is too low, by up to about half where that atom is much the lighter.", "search": "The learned potential PET-MAD relaxed 112 starts, which were made by docking it at random sites. It then tried 64 changes to the lowest. Another learned potential relaxed 144 more starts. DFT relaxed 5 of the proposed structures.", "known_errors": ["Against 9 binding energies of H, O and small molecules on Ru, Rh and Ir, derived from measurements, the mean absolute error was 0.33 eV (29% of the mean size) in rev-vdW-DF2, 0.49 (43%) in r²SCAN+rVV10, 0.33 (29%) in optB88-vdW and 0.29 (25%) in RPBE. In rev-vdW-DF2, all of them were too strong. RPBE's error is mostly that of NH₃ and two alkanes, which it binds too weakly or not at all. In rev-vdW-DF2, 7 differences between them of over 0.2 eV (0.61 on average) were 25% off, and 100% had the right sign. So rev-vdW-DF2 missed our pass mark (0.2 eV and 25%, with differences under 50% off and 85% right in sign). Trends between faces are barely tested. No measured case had a halogen, a precursor or a large ligand, or was on Mo or a compound.", "A random 75 early fragments were searched again, about three times as hard and from another seed. In rev-vdW-DF2 that found a state over 0.1 eV lower (3% of a mean formation energy) in 6 of them, by at most 0.8 eV. The larger ones among them had had about 50 to 65 starts on PET-MAD, where later ones have 112."], "formation_energy_eV": {"reaction": "3 CH4(g) → CH2CC* + 5 H2(g)", "rev-vdW-DF2": 3.76, "r²SCAN+rVV10": 3.98, "optB88-vdW": 3.76, "RPBE": 4.79, "range": "1.03 eV, 25% of their mean size (0.22 eV without RPBE)", "signs": "agree"}, "in_rev-vdW-DF2": {"bonded": "C to 1 Ni and 2 Si; C to 1 Si (×2)", "bonds_to_the_slab_Å": {"C1–Si(s)": [1.88, 1.92], "C1–Ni(s)": [2.12], "C2–Si(s)": [1.88], "C3–Si(s)": [2.0]}, "own_bonds_Å": {"C1–C2": 1.42, "C2–C3": 1.47, "C3–H4": 1.1, "C3–H5": 1.1}, "bader_charge_e": -2.5, "bader_charges_e": {"C1": -1.4, "C2": -0.65, "C3": -0.52, "H4": 0.04, "H5": 0.04}, "work_function_eV": {"clean": 4.92, "with_it": 4.7}, "d_band_centre_of_the_bonded_atoms_when_clean_eV": -2.19, "largest_move_of_a_slab_atom_Å": 0.3, "poses_and_their_eV_above_it_on_the_structures_mesh": [["C to 1 Ni and 2 Si; C to 1 Si (×2)", 0.0], ["C to 1 Ni and 2 Si; C to 1 Si (×2)", 0.02], ["C to 1 Ni and 2 Si; C to 1 Ni and 1 Si; C to 1 Si", 0.03], ["C to 1 Ni and 1 Si; C to 1 Si (×2)", 0.17]], "structure_Å": "C1 0.00 0.00 0.36; C2 0.13 -1.31 0.87; C3 -0.95 -2.12 1.45; H4 -1.73 -1.54 1.96; H5 -0.56 -2.90 2.12; Ni(s) 0.60 -0.72 -1.54; Si(s) -1.60 0.44 -0.53; Si(s) 1.58 0.93 -0.21; Si(s) 1.56 -2.21 0.04; Si(s) -1.76 -3.12 -0.09"}, "run_times": ["a search for a fragment's poses with the learned potential PET-MAD (95 atoms): 531 s on 16 vCPUs (AMD EPYC).", "relaxations with a learned potential, and not DFT (95 atoms): 14 s on one shared H100.", "rev-vdW-DF2 relaxation of a slab, 6 runs (90 to 95 atoms): 40 to 116 s each on 16 vCPUs (AMD EPYC).", "rev-vdW-DF2 single point on a slab, with a search for lower electronic states, 3 runs (90 to 95 atoms): 17 to 331 s each on 16 vCPUs (AMD EPYC).", "r²SCAN+rVV10 single point on a slab, with a search for lower electronic states, 2 runs (90 to 95 atoms): 106 to 148 s each on 16 vCPUs (AMD EPYC).", "optB88-vdW single point on a slab, with a search for lower electronic states, 2 runs (90 to 95 atoms): 37 to 78 s each on 16 vCPUs (AMD EPYC).", "RPBE single point on a slab, with a search for lower electronic states, 2 runs (90 to 95 atoms): 27 to 67 s each on 16 vCPUs (AMD EPYC).", "rev-vdW-DF2 force constants of an adsorbate by finite differences in the DFT code (95 atoms): 539 s on 16 vCPUs (AMD EPYC)."]}